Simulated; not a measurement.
{"formula": "BaSr2CaAu", "space_group": "P4/mmm", "property": "orbital make-up of the electronic states", "method": {"name": "r²SCAN, with Löwdin's projections of the states", "program": "our DFT code", "known_error": "In our tests on 61 crystals, our DFT code and VASP agreed within 0.05 eV on a centre and 1 point on a share nine times in ten, but another choice of orbitals often changes a share by 10 to 60% of itself, and typically moves a centre by 0.1 eV, or by 0.3 for an early metal's d and 0.7 for a metal's p."}, "notes": ["Our DFT code projects the states on free atoms' orbitals, made orthogonal by Löwdin's method, and our own script averages over energy, so counts and shares are approximate.", "A shell's centre is the mean energy of the middle 80% of its filled states, over all its element's atoms, and its marks are the means around their 10% and 90% points. Its count includes its share of the bonds, so a formally empty shell has one too.", "Energies are from the Fermi level, and states are counted down to −12 eV, or −17 for Ba 5p. A shell may have gaps between its marks, so its centre is a mean and needn't be a level. Weight in a distant band can pull a mark far out, and the centre too.", "Densities of states are of both spins, and are converged to about 5%, except beside narrow peaks and in dips. Those at the Fermi level are averaged over about 0.1 eV, so beside a steep edge they take in its tail.", "The rest of the states lies in shells that aren't named, such as most elements' outer s, or in no orbital, as between the atoms. Most metals' empty p shells aren't projected on, so their neighbours' counts and shares take in part of that weight.", "The empty d shells of Ba, Sr and Ca are projected on for the shares, and not for the counts.", "The d shells of Ba, Sr and Ca are wide enough to take in part of the neighbours' states, so their weight at the Fermi level can be too high.", "These states are calculated without spin–orbit coupling, which would split Au 5d and Ba 5p."], "values": {"filled_shells": {"Ba 5p": {"electrons_per_atom": 6.0, "centre_eV": -14.84, "lower_mark_eV": -14.9, "upper_mark_eV": -14.8}, "Au 5d": {"electrons_per_atom": 9.9, "centre_eV": -4.94, "lower_mark_eV": -5.1, "upper_mark_eV": -4.8}}, "states_at_the_fermi_level_per_eV_per_atom": 0.88, "mean_states_per_eV_per_atom_in_ranges_from_the_fermi_level": {"−1.5 to 0 eV": 0.67, "−0.3 to 0 eV": 0.82, "0 to 0.3 eV": 0.94, "0 to 1.5 eV": 1.35}, "shares_at_the_fermi_level_percent": {"Ba 5d": 37, "Sr 4d": 34, "Ca 3d": 9, "Au 5d": 1, "the rest": 20}, "states_at_the_fermi_level_per_eV_per_atom_of_its_element": {"Ba 5d": 1.62, "Sr 4d": 0.76, "Ca 3d": 0.38, "Au 5d": 0.031}}, "structure": {"cell": {"a": 6.238, "c": 5.922}, "sites": [["Ba", "1a", 0, 0, 0], ["Sr", "2e", 0, 0.5, 0.5], ["Ca", "1c", 0.5, 0.5, 0], ["Au", "1d", 0.5, 0.5, 0.5]], "relaxed_in": "r²SCAN", "starting_structure": "a calculated one from the Alexandria database"}, "ground_state": {"method": "r²SCAN", "program": "our DFT code", "energy_above_hull_meV_per_atom": 27, "magnetic_order": "none"}, "notes_on_the_results": {"notes": ["Within 1.5 eV of the Fermi level the density of states, per eV and atom and averaged over about 0.1 eV, is highest (1.80) at +1.25 eV. Within 1.5 eV of the Fermi level it is lowest (0.28) at the lower end of that range."]}, "run_times": {"this_property": ["Our DFT code, r²SCAN single point with density of states, 2 runs (5 atoms, 6×6×6 k-mesh, 11×11×11 k-mesh for the density of states): 36 to 38 s each on 4 vCPUs (AMD EPYC).", "Of these, the runs added for the analysis of the shells (methods run: r²SCAN) used 2.4 vCPU-minutes.", "Of these, the runs added for the analysis of the Fermi level (methods run: r²SCAN) used 2.5 vCPU-minutes.", "A calculation may also rest on runs that weren't added for it."]}}